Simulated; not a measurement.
{"formula": "CaCuSb", "space_group": "P6_3/mmc", "property": "plasma frequency and Fermi velocity", "method": {"name": "r²SCAN", "program": "The DFT code and BoltzTraP2 26.3.1", "known_error": "In our tests on 28 metals, its plasma frequencies missed the measured ones by 13% in the median and were mostly too high, most of all in the magnets Fe and FeSn, at 1.7 and 2.6 times the measured."}, "notes": ["BoltzTraP2 interpolated the bands from 1932 irreducible k-points. The sums over the Fermi surface are at 300 K, without spin–orbit coupling. The plasma frequency is Drude's, unscreened. All electrons are taken to have one mean free path λ, which isn't calculated. Correlations that make electrons heavier are left out."], "caution": "Some of these results are doubtful; see the notes after them.", "values": {"plasma_frequency_eV": 0.39, "rms_fermi_velocity_1e5_m_per_s": 2.75, "resistivity_times_mean_free_path_1e-16_ohm_m2": null, "lowest_plasma_frequency_eV": 0.23, "highest_plasma_frequency_eV": 0.44, "resistivity_times_mean_free_path_along_best_axis_1e-16_ohm_m2": 896, "resistivity_times_mean_free_path_along_worst_axis_1e-16_ohm_m2": null}, "structure": {"cell": {"a": 4.432, "c": 8.24}, "sites": [["Ca", "2a", 0, 0, 0], ["Cu", "2c", "1/3", "2/3", 0.25], ["Sb", "2d", "1/3", "2/3", 0.75]], "relaxed_in": "r²SCAN", "starting_structure": "a calculated one from the Open Quantum Materials Database"}, "ground_state": {"method": "r²SCAN", "program": "dft", "energy_above_hull_meV_per_atom": 0, "magnetic_order": "none"}, "notes_on_the_results": {"notes": ["The plasma frequency is 0.44 eV in the ab plane and 0.23 along c, with a root mean square of 0.39. On their own k-mesh, these sums have 0.017 states per eV and atom at the Fermi level.", "The resistivity times λ is 896 × 10⁻¹⁶ Ω m² in the ab plane and 2000 along c, with a harmonic mean of 1100. A product of over 999 isn't given as a value, since it is only rough, and the k-mesh's noise can make it far too low.", "In this method it has few carriers, whose number rests on a slight overlap of the bands, so these figures are only rough.", "The remaining notes are on the crystal's structure and ground state.", "The crystal's relaxation began in space group P6_3mc with 6 atoms in the primitive cell, and ended within 0.03 Å of the higher symmetry of space group P6_3/mmc.", "The ground state's bands, in r²SCAN, touch or overlap only slightly, and that functional can close a real gap.", "Spin–orbit coupling takes the ground state's density of states at the Fermi level from 0.02 to 0.06 per eV per atom."]}, "run_times": {"this_property": ["r²SCAN single point with band energies, 2 runs (6 atoms, 405 k-points): 14 s (bands at 64 k-points) and 19 s (bands at 135 k-points) on 4 vCPUs (Intel Xeon).", "r²SCAN single point with band energies, 7 runs (6 atoms, 405 k-points): from 6 s (bands at 288 k-points) to 25 s (bands at 1,932 k-points) on 16 vCPUs, summing to 85 s.", "BoltzTraP2, band interpolation and Boltzmann transport, 5 runs (6 atoms, 4 bands): from 2 s (64 irreducible k-points) to 35 s (1,932 irreducible k-points) on 4 vCPUs (AMD EPYC), summing to 50 s.", "Together these used 28 vCPU-minutes."]}}